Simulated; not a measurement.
{"material": "amorphous SiO₂/largely crystalline HfO₂ with an oxide layer of 75% Tb and 25% Mg", "family": "dipole layers between amorphous silica and largely crystalline hafnia", "design": {"dopant": "Tb", "codopant": "Mg", "share": 25}, "added_cations_1e14_per_cm2": {"Mg": 1.81, "Tb": 5.44}, "method": "Learned potentials made this structure. NEP89 quenched the two films, and PET-MAD relaxed them, and then, with every mass set to 25 u, melted the middle of the stack at 5000 K, held it at 3200 K for 4.5 ps, cooled it to 1400 K in 9 ps and then to 100 K, and relaxed it. r²SCAN in our DFT code at 500 eV (PAW, Γ point, dipole correction) then relaxed it for up to 12 steps, towards 0.12 eV/Å. Atoms tagged 0 stayed where the potentials put them, and those tagged 2 moved as one body. The undoped stacks' and crystalline oxides' values were calculated beforehand in our DFT code, with the same PAW files. A threshold shift is the vacuum step of a blank, which is the same stack with a layer of HfO₂, less this stack's. The learned potential is poor for open 4f shells, so it melted Y in place of Tb, and only the DFT relaxation tells the two apart. There Tb is trivalent, with its 4f electrons held in the core, so their levels are left out of the gap.", "check_against_measurements": "This method missed its check: for six elements, differences between mean shifts were 0.32 V off, where 0.25 was allowed and predicting no change gives 0.44. That supports a large change's direction, and not its size. The other quantities are unchecked. No measured shift was compared for Tb.", "limits": "There is no silicon channel, gate metal or fixed charge, and the layer was put at the interface by hand. The potentials have no explicit long-range electrostatics. PET-MAD's energies favour large dipoles more than r²SCAN's do, so it probably exaggerates differences between layers. The slab's free faces can set its gap. The melt's height is fixed by an assumed volume for each oxide, which the added thickness mostly repeats.", "note": "This is one small glass. Its step scatters from glass to glass by 0.6 to 1.2 V, depending on the layer, so only the mean of many is a prediction. A state's shares are as our DFT code divides it among the atoms, and another division would give other shares.", "caution": "Some of these results are doubtful; see the notes after them.", "zero_of_the_shifts": "The blank only adds HfO₂ to HfO₂, which should shift nothing, yet its vacuum step lies 0.26 ± 0.05 V from that of the stack with no layer, for an unknown cause. So the zero of these shifts is unsure by about that much, and those from the blank were mostly more negative than the measured ones.", "threshold_shift_of_all_cells_V": {"mean": -0.389, "standard_error": 0.071, "cells": 128, "mean_from_the_stack_with_no_layer": -0.124}, "r2SCAN": {"vacuum_step_hafnia_less_silica_eV": -1.653, "slab_gap_eV": 4.411, "highest_filled_state_shares": {"Si": 0.01, "O": 0.95, "Hf": 0.03, "Mg": 0.0, "Tb": 0.01}, "lowest_empty_state_shares": {"Si": 0.0, "O": 0.4, "Hf": 0.6, "Mg": 0.0, "Tb": 0.0}, "threshold_shift_V": -0.041, "largest_force_left_eV_per_angstrom": 0.468, "dopants": {"Mg": {"effective_coordination_number": 4.47, "oxygen_bond_angstrom": 2.025, "share_of_its_oxygens_on_Si": 0.78, "share_of_its_oxygens_on_Hf": 0.44}, "Tb": {"effective_coordination_number": 5.31, "oxygen_bond_angstrom": 2.295, "share_of_its_oxygens_on_Si": 0.52, "share_of_its_oxygens_on_Hf": 0.64}}, "Si_O_Si_bridges": 39, "oxygens_on_one_Si": 18, "O_O_bonds": 0}, "structure_from_the_learned_potentials": {"cell_angstrom": [10.5, 10.5, 29.0], "elements": "Si O O O O O Si O O O O O Si Si O Si O O O Si O O O Si O Si Si Si O O Si Si O Si Si Si O O O Si Si O Si O O Si O O O O O Si O Si O O O O Si O Si O Si O O O O O O O O O O O O O O O Hf Hf O O O O O Hf Hf Hf Hf O O O O O O O Hf O Hf Hf O Hf O Hf Hf O O O O O Hf O O O O O O Hf O O O Hf O O Hf Hf O Hf O O Hf O Hf Hf O Hf O O O O O O Hf Hf O O Mg O O Tb Mg Tb O O O Tb O Tb O O Tb O Tb", "tags": "1101111100111111100001001000011101100010000010000010101010100010111001111112221212212121112122112122222122211121121221121211111222122122111222111111111111111111111", "positions_angstrom": [[10.054, 1.136, 11.753], [6.95, 6.804, 13.992], [5.498, 1.942, 7.851], [9.458, 5.806, 14.358], [5.569, 1.842, 12.238], [3.209, 7.786, 10.281], [2.388, 6.675, 9.491], [4.089, 0.339, 14.5], [8.62, 5.064, 6.752], [3.021, 6.167, 8.058], [7.528, 8.636, 11.692], [8.598, 0.495, 12.135], [6.09, 8.141, 11.03], [4.948, 2.873, 11.186], [2.207, 5.348, 10.432], [6.045, 7.137, 15.302], [7.93, 5.155, 12.201], [2.45, 4.68, 5.849], [6.457, 4.384, 8.08], [3.416, 8.642, 6.313], [3.221, 0.674, 7.491], [7.935, 5.665, 9.5], [1.993, 8.897, 7.108], [6.089, 3.212, 7.029], [7.156, 7.466, 16.495], [8.752, 9.887, 7.374], [2.376, 6.126, 6.543], [6.188, 8.374, 7.864], [5.011, 3.895, 6.026], [4.128, 1.986, 10.007], [2.724, 5.023, 11.934], [2.654, 1.009, 14.829], [9.232, 0.253, 6.074], [7.011, 5.275, 10.829], [1.004, 3.091, 13.666], [0.744, 7.982, 7.635], [3.233, 3.182, 7.844], [9.786, 8.64, 7.546], [0.959, 7.417, 9.131], [7.53, 5.58, 7.868], [8.826, 3.444, 6.653], [0.48, 1.343, 7.692], [0.002, 1.269, 6.132], [3.533, 9.895, 5.282], [1.39, 4.461, 12.803], [3.462, 3.5, 6.245], [7.404, 2.807, 6.181], [4.726, 8.61, 7.246], [8.807, 0.345, 8.693], [3.287, 2.171, 5.338], [4.979, 8.349, 15.208], [3.953, 1.818, 8.393], [10.413, 2.286, 12.812], [2.821, 0.724, 5.885], [3.85, 3.866, 11.919], [9.991, 2.781, 5.725], [2.376, 2.207, 13.77], [9.069, 2.975, 8.195], [7.937, 5.478, 13.817], [6.768, 6.92, 7.445], [9.789, 1.638, 8.752], [0.836, 6.633, 6.705], [1.306, 8.976, 15.448], [7.237, 9.408, 7.2], [7.045, 10.047, 15.094], [10.205, 1.832, 10.286], [6.129, 3.903, 10.679], [3.229, 7.18, 5.632], [1.272, 0.677, 5.371], [5.978, 6.518, 11.071], [6.097, 3.808, 17.612], [6.122, 8.589, 9.459], [1.434, 10.334, 18.822], [8.943, 5.391, 20.057], [6.158, 1.878, 19.484], [10.098, 5.357, 23.669], [2.041, 5.362, 23.708], [7.609, 3.614, 21.9], [2.558, 1.674, 18.325], [0.893, 0.107, 23.288], [8.912, 3.754, 17.759], [10.136, 3.606, 21.711], [2.042, 8.856, 23.708], [9.356, 6.7, 17.685], [4.843, 5.368, 23.65], [10.009, 0.221, 19.323], [3.474, 8.861, 22.173], [9.917, 3.583, 19.53], [2.584, 5.535, 18.315], [3.984, 7.137, 18.062], [4.844, 1.868, 23.651], [0.73, 4.922, 18.745], [10.135, 7.108, 21.712], [4.884, 7.113, 21.691], [3.664, 1.887, 20.02], [0.062, 8.809, 16.434], [8.726, 5.364, 22.196], [1.457, 10.399, 14.658], [8.726, 1.864, 22.195], [0.894, 7.109, 23.29], [7.611, 7.116, 21.9], [6.134, 0.116, 23.283], [4.843, 8.866, 23.647], [5.287, 10.289, 16.116], [0.895, 3.608, 23.29], [2.355, 0.108, 21.89], [4.883, 3.612, 21.695], [3.796, 8.899, 20.076], [6.358, 8.687, 19.791], [3.693, 5.358, 20.079], [6.136, 3.615, 23.283], [5.882, 1.709, 16.046], [6.487, 10.285, 17.781], [7.283, 5.366, 23.713], [8.878, 1.82, 19.987], [2.358, 3.612, 21.893], [10.098, 8.864, 23.667], [2.666, 8.833, 18.389], [0.474, 10.282, 11.845], [2.045, 1.858, 23.708], [9.064, 0.186, 17.556], [6.136, 7.116, 23.28], [6.202, 5.455, 19.566], [3.008, 6.363, 12.782], [5.169, 7.157, 19.723], [8.55, 9.094, 16.158], [0.473, 3.484, 15.102], [3.475, 1.861, 22.176], [7.286, 1.868, 23.718], [7.607, 0.118, 21.901], [5.028, 3.615, 19.477], [7.283, 8.867, 23.714], [3.474, 5.363, 22.175], [5.399, 10.447, 19.557], [2.355, 7.111, 21.888], [8.725, 8.867, 22.194], [9.378, 8.86, 19.894], [1.518, 7.325, 19.046], [3.432, 3.634, 18.113], [4.882, 0.114, 21.694], [10.103, 1.858, 23.664], [10.134, 0.104, 21.709], [10.098, 7.017, 19.484], [9.44, 8.952, 12.36], [3.993, 0.021, 18.022], [7.277, 4.352, 14.801], [3.304, 7.048, 15.483], [5.037, 8.999, 11.944], [2.649, 1.614, 16.329], [6.443, 0.019, 12.873], [0.646, 6.321, 13.397], [7.401, 1.847, 17.665], [1.648, 7.783, 14.399], [0.73, 2.166, 18.969], [9.214, 8.926, 14.279], [5.358, 3.704, 15.53], [5.036, 5.898, 15.663], [2.553, 8.454, 12.15], [2.046, 5.756, 16.409], [0.365, 7.639, 12.038], [7.498, 5.515, 17.856], [2.651, 8.846, 16.393], [10.441, 5.06, 16.364]]}, "structure_after_r2SCAN": {"cell_angstrom": [10.5, 10.5, 29.0], "elements": "Si O O O O O Si O O O O O Si Si O Si O O O Si O O O Si O Si Si Si O O Si Si O Si Si Si O O O Si Si O Si O O Si O O O O O Si O Si O O O O Si O Si O Si O O O O O O O O O O O O O O O Hf Hf O O O O O Hf Hf Hf Hf O O O O O O O Hf O Hf Hf O Hf O Hf Hf O O O O O Hf O O O O O O Hf O O O Hf O O Hf Hf O Hf O O Hf O Hf Hf O Hf O O O O O O Hf Hf O O Mg O O Tb Mg Tb O O O Tb O Tb O O Tb O Tb", "tags": "1101111100111111100001001000011101100010000010000010101010100010111001111112221212212121112122112122222122211121121221121211111222122122111222111111111111111111111", "positions_angstrom": [[10.063, 1.167, 11.724], [7.032, 6.468, 13.671], [5.498, 1.942, 7.851], [9.519, 5.492, 14.077], [5.584, 1.999, 12.416], [3.312, 7.795, 10.253], [2.432, 6.714, 9.496], [3.839, -0.247, 13.796], [8.62, 5.064, 6.752], [3.021, 6.167, 8.058], [7.742, 8.535, 11.571], [8.63, 0.505, 12.14], [6.298, 8.047, 10.978], [4.986, 2.839, 11.164], [2.279, 5.386, 10.468], [5.966, 6.75, 14.866], [8.054, 4.825, 11.962], [2.45, 4.68, 5.849], [6.457, 4.384, 8.08], [3.416, 8.642, 6.313], [3.221, 0.674, 7.491], [8.028, 5.616, 9.441], [1.993, 8.897, 7.108], [6.089, 3.212, 7.029], [6.911, 7.053, 16.174], [8.752, 9.887, 7.374], [2.376, 6.126, 6.543], [6.188, 8.374, 7.864], [5.011, 3.895, 6.026], [4.16, 1.925, 10.03], [2.847, 5.025, 11.931], [2.645, 0.681, 14.367], [9.232, 0.253, 6.074], [7.074, 5.145, 10.693], [1.139, 2.956, 13.517], [0.744, 7.982, 7.635], [3.233, 3.182, 7.844], [9.786, 8.64, 7.546], [1.003, 7.431, 9.127], [7.53, 5.58, 7.868], [8.826, 3.444, 6.653], [0.48, 1.343, 7.692], [0.002, 1.269, 6.132], [3.533, 9.895, 5.282], [1.553, 4.432, 12.836], [3.462, 3.5, 6.245], [7.404, 2.807, 6.181], [4.726, 8.61, 7.246], [8.807, 0.345, 8.693], [3.287, 2.171, 5.338], [4.844, 7.901, 14.705], [3.953, 1.818, 8.393], [10.382, 2.399, 12.705], [2.821, 0.724, 5.885], [3.947, 3.852, 11.936], [9.991, 2.781, 5.725], [2.426, 1.95, 13.36], [9.069, 2.975, 8.195], [8.016, 5.158, 13.545], [6.768, 6.92, 7.445], [9.789, 1.638, 8.752], [0.836, 6.633, 6.705], [1.292, 8.771, 15.223], [7.237, 9.408, 7.2], [7.024, 9.345, 14.767], [10.21, 1.86, 10.265], [6.134, 3.81, 10.544], [3.229, 7.18, 5.632], [1.272, 0.677, 5.371], [6.112, 6.425, 11.004], [5.914, 3.162, 16.867], [6.192, 8.565, 9.448], [1.533, 10.016, 18.475], [9.001, 4.971, 19.552], [6.237, 1.475, 18.878], [10.208, 4.941, 23.113], [2.151, 4.946, 23.152], [7.719, 3.198, 21.344], [2.604, 1.301, 17.797], [1.003, -0.309, 22.733], [8.865, 3.328, 17.221], [10.246, 3.19, 21.156], [2.152, 8.44, 23.153], [9.175, 6.416, 17.119], [4.953, 4.952, 23.094], [10.07, -0.189, 18.802], [3.584, 8.445, 21.618], [9.896, 3.171, 18.966], [2.589, 5.184, 17.854], [3.971, 6.772, 17.55], [4.954, 1.452, 23.096], [0.681, 4.6, 18.218], [10.245, 6.692, 21.156], [4.994, 6.697, 21.136], [3.724, 1.482, 19.464], [0.244, 8.456, 16.396], [8.836, 4.948, 21.64], [1.304, 10.275, 14.541], [8.836, 1.448, 21.64], [1.004, 6.693, 22.735], [7.721, 6.7, 21.345], [6.244, -0.3, 22.728], [4.953, 8.45, 23.092], [5.07, 9.8, 15.648], [1.005, 3.192, 22.735], [2.465, -0.308, 21.335], [4.993, 3.196, 21.14], [3.875, 8.474, 19.541], [6.426, 8.293, 19.21], [3.795, 4.977, 19.536], [6.246, 3.199, 22.728], [5.982, 1.086, 15.052], [6.408, 9.894, 17.179], [7.393, 4.95, 23.157], [8.969, 1.393, 19.478], [2.468, 3.196, 21.338], [10.208, 8.449, 23.112], [2.636, 8.436, 17.942], [0.53, 10.366, 11.812], [2.155, 1.442, 23.152], [9.011, -0.251, 17.089], [6.246, 6.7, 22.725], [6.221, 4.982, 18.79], [3.295, 6.301, 12.787], [5.264, 6.737, 19.132], [8.546, 8.544, 15.942], [0.773, 3.044, 15.044], [3.585, 1.445, 21.621], [7.396, 1.452, 23.162], [7.717, -0.298, 21.346], [5.057, 3.183, 18.852], [7.393, 8.451, 23.158], [3.584, 4.947, 21.62], [5.455, 10.048, 19.034], [2.465, 6.695, 21.333], [8.835, 8.451, 21.639], [9.397, 8.466, 19.378], [1.509, 6.927, 18.62], [3.336, 3.262, 17.663], [4.992, -0.302, 21.139], [10.213, 1.442, 23.109], [10.244, -0.311, 21.153], [10.05, 6.603, 18.92], [9.617, 8.918, 12.235], [4.019, -0.369, 17.578], [7.393, 4.016, 14.539], [3.27, 6.571, 14.879], [5.264, 8.894, 11.9], [3.163, 1.245, 15.786], [6.571, -0.007, 12.877], [0.535, 6.291, 13.127], [7.378, 1.382, 16.946], [1.623, 7.623, 14.131], [0.73, 1.82, 18.27], [9.459, 8.573, 14.164], [5.322, 3.127, 14.6], [5.07, 5.396, 15.117], [2.975, 8.475, 12.224], [2.041, 5.482, 15.968], [0.441, 7.612, 11.786], [7.301, 4.938, 16.923], [2.785, 8.748, 15.97], [10.468, 4.733, 16.003]]}, "notes_on_the_results": {"known_limit": "Where our DFT code holds a lanthanide's 4f shell in the core, it uses pslibrary's PAW files with an added f projector. That projector was set by agreement with VASP, so a repeat in VASP isn't wholly independent. "}, "run_times": ["melt and quench of 2 cells with the learned potential PET-MAD, 64 runs (163 atoms): 2,876 to 5,284 s each on 4 vCPUs (AMD EPYC, Intel Xeon).", "r²SCAN relaxation in our DFT code, 128 runs (163 atoms): 132 to 1,214 s each on 16 vCPUs (AMD EPYC, Intel Xeon).", "HSE06 single point in our DFT code, 4 runs (163 atoms): 536 to 1,090 s each on 16 vCPUs (AMD EPYC, Intel Xeon)."]}